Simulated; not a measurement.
{"formula": "Cr5B3", "space_group": "I4/mcm", "property": "relaxed structure and ground state", "method": {"name": "RPBE", "program": "dft", "in_general": "The crystal is relaxed with density functional theory in a plane-wave PAW code, using RPBE, a GGA functional, with spin. DFT starts from a learned potential's guess (PET-MAD or PET-OMat) where that lies near the starting structure, and from the starting structure too where the guess goes far. A few collinear magnetic orders are tried wherever a moment survives, and the relaxation keeps the starting symmetry unless such an order lowers it. All this is at 0 K, for perfectly ordered crystals, without zero-point energy, spin–orbit coupling, a Hubbard U or long-range dispersion forces."}, "structure": {"cell": {"a": 5.466, "c": 10.009}, "sites": [["Cr", "4c", 0, 0, 0], ["Cr", "16l", 0.1714, 0.6714, 0.1459], ["B", "4a", 0, 0, 0.25], ["B", "8h", 0.3821, 0.8821, 0]], "relaxed_in": "RPBE", "starting_structure": "a calculated one from the Materials Project", "before_relaxation": {"space_group": "I4/mcm", "cell": {"a": 5.41, "c": 9.864}, "sites": [["Cr", "4c", 0, 0, 0], ["Cr", "16l", 0.1711, 0.6711, 0.146], ["B", "4a", 0, 0, 0.25], ["B", "8h", 0.3819, 0.8819, 0]]}}, "values": {"volume_Å3_per_atom": 9.34, "density_g_per_cm3": 6.5, "formation_energy_eV_per_atom": -0.401, "band_gap_eV": 0.0, "magnetic_order": "none"}, "notes_on_the_results": {"notes": ["Relaxed Cr₅B₃: space group I4/mcm, 16 atoms in the primitive cell, 9.34 Å³ per atom, 6.50 g/cm³", "Neighbours: Cr1 has 6 B (4 at 2.19 and 2 at 2.50 Å) and 8 Cr at 2.50 Å [CrB₆ octahedron, uneven bonds]. Cr2 has 5 B (2 at 2.17, 1 at 2.19 and 2 at 2.28 Å) and 11 Cr at 2.41 to 2.92 Å. B1 has 10 Cr (8 at 2.28 and 2 at 2.50 Å). B2 has 1 B at 1.82 Å and 8 Cr (4 at 2.17 and 4 at 2.19 Å).", "Formation energy: −0.401 eV per atom, from antiferromagnetic bcc Cr (space group Im-3m) and α-rhombohedral B (space group R-3m).", "Magnetism: no moments. No lower state came from starting with parallel or opposed spins.", "Band gap (RPBE): none, so it is a metal. The density of states at the Fermi level, averaged over about 0.1 eV, is 0.80 per eV per atom."]}, "run_times": {"this_calculation": ["The learned potential PET-OMat, first guess at the structure, which DFT may not use (16 atoms): 9 s on 4 vCPUs (AMD EPYC).", "RPBE single point, 17 runs: from 5 s (16 atoms, 245 k-points, light settings) to 25 s (32 atoms, 128 k-points, spin-polarised, light settings) on 4 vCPUs (AMD EPYC), summing to 3.4 min.", "RPBE single point, 3 runs (16 atoms, spin-polarised, light settings): from 7 s (200 k-points) to 12 s (245 k-points) on 16 vCPUs (AMD EPYC), summing to 30 s.", "RPBE relaxation (16 atoms, 245 k-points, 6 steps): 9 s on 4 vCPUs (AMD EPYC).", "RPBE single point with band energies (16 atoms, 288 k-points, bands at 153 k-points): 6 s on 16 vCPUs (AMD EPYC).", "Together these used 24 vCPU-minutes."]}}